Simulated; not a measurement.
{"formula": "ScNi9Ge2", "space_group": "P4/mmm", "property": "electric field gradients and quadrupole couplings", "method": {"name": "r²SCAN", "program": "our DFT code", "known_error": "In our tests on 74 crystals, none a known magnet or with a U, 83 quadrupole couplings lay typically 10% from the measured ones, but small ones can be far off, and in four salts with nearly degenerate d orbitals Fe's Mössbauer splittings were mostly 1.6 to 3 times too large."}, "notes": ["The gradients are for atoms at rest. Vzz is the tensor's principal value of largest size. A coupling is the size of eQVzz/h, for the isotope's tabulated quadrupole moment Q (Stone, IAEA, INDC(NDS)-0833, 2021). A site's number counts its element's sites in the structure's order.", "The gradient at Ni1, Ni2, Ni3 and Ni4 is less sure than the known error says. In our repeats of gradients over 0.3 × 10²¹ V/m² that passed our other checks, our DFT code's and VASP's sizes differed by over a quarter at 17 of 48 sites of Ni and 12 of 44 of Ir, against 4% of all others.", "The gradients are those of the magnetic state, whose order, uneven filling of the orbitals or slight distortion can give a site a gradient or an asymmetry that the structure's symmetry forbids. Where it makes a site's atoms differ, the largest is given. An NQR line leaves out the hyperfine field of that order, which would split it."], "caution": "Some of these results are doubtful; see the notes after them.", "values": {"sites": {"Sc": {"Vzz_1e21_V_per_m2": 0.75, "asymmetry": 0.0, "Vzz_axis": "along c", "isotope": "45Sc", "quadrupole_coupling_size_MHz": 4.0, "highest_NQR_line_MHz": 0.857}, "Ni1": {"Vzz_1e21_V_per_m2": -4.05, "asymmetry": 0.0, "isotope": "61Ni", "quadrupole_coupling_size_MHz": 15.9, "highest_NQR_line_MHz": 7.94}, "Ni2": {"Vzz_1e21_V_per_m2": -5.11, "asymmetry": 0.2, "isotope": "61Ni", "quadrupole_coupling_size_MHz": 20.0, "highest_NQR_line_MHz": 10.1}, "Ni3": {"Vzz_1e21_V_per_m2": -3.89, "asymmetry": 0.0, "isotope": "61Ni", "quadrupole_coupling_size_MHz": 15.2, "highest_NQR_line_MHz": 7.61}, "Ni4": {"Vzz_1e21_V_per_m2": -3.0, "asymmetry": 0.14, "isotope": "61Ni", "quadrupole_coupling_size_MHz": 11.7, "highest_NQR_line_MHz": 5.88}, "Ge": {"Vzz_1e21_V_per_m2": -0.02}}}, "structure": {"cell": {"a": 3.598, "c": 10.63}, "sites": [["Sc", "1a", 0, 0, 0], ["Ni", "1c", 0.5, 0.5, 0], ["Ni", "2e", 0, 0.5, 0.5], ["Ni", "2h", 0.5, 0.5, 0.3398], ["Ni", "4i", 0, 0.5, 0.1783], ["Ge", "2g", 0, 0, 0.3367]], "relaxed_in": "r²SCAN", "starting_structure": "a calculated one from the Alexandria database"}, "ground_state": {"method": "r²SCAN", "program": "our DFT code", "energy_above_hull_meV_per_atom": 30, "magnetic_order": "ferromagnetic", "kind_of_order_is_decided_in_this_method": false}, "notes_on_the_results": {"notes": ["At Ni1, Ni2, Ni3, Ni4 and Ge, a coarser mesh of k-points may change the gradient by up to a quarter, or by 0.04 × 10²¹ V/m² where it is small.", "At Ge the asymmetry comes out as 0.00, and 73Ge's coupling and highest NQR line as 0.096 and 0.016 MHz. Only Vzz is given as a value, and it shows only that the gradient is near zero, since in a metal so small a one may be mostly the k-mesh's noise.", "The remaining notes are on the crystal's structure and ground state.", "The magnetic order is undecided, since the lowest states are too close to rank with confidence. DFT often gives a metal weak moments that the real one lacks, so this one's may not be real."]}, "run_times": {"this_property": ["Our DFT code, r²SCAN single point with electric field gradients, 2 runs (12 atoms, spin-polarised): 51 s (600 k-points) and 75 s (1,296 k-points) on 16 vCPUs (AMD EPYC)."]}}